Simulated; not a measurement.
{"material": "amorphous SiO₂/largely crystalline HfO₂ with an oxide layer of 75% Sn and 25% Ce", "family": "dipole layers between amorphous silica and largely crystalline hafnia", "design": {"dopant": "Sn", "codopant": "Ce", "share": 25}, "added_cations_1e14_per_cm2": {"Ce": 1.81, "Sn": 5.44}, "method": "Learned potentials made this structure. NEP89 quenched the two films, and PET-MAD relaxed them, and then, with every mass set to 25 u, melted the middle of the stack at 5000 K, held it at 3200 K for 4.5 ps, cooled it to 1400 K in 9 ps and then to 100 K, and relaxed it. r²SCAN at 500 eV (PAW, Γ point, dipole correction) then relaxed it for up to 12 steps, towards 0.12 eV/Å. Atoms tagged 0 stayed where the potentials put them, and those tagged 2 moved as one body. The undoped stacks' and crystalline oxides' values were calculated beforehand in the DFT code, with the same PAW files. A threshold shift is the vacuum step of a blank, which is the same stack with a layer of HfO₂, less this stack's.", "check_against_measurements": "This method missed its check: for six elements, differences between mean shifts were 0.32 V off, where 0.25 was allowed and predicting no change gives 0.44. That supports a large change's direction, and not its size. The other quantities are unchecked. No measured shift was compared for Ce. No measured shift was compared for Sn.", "limits": "There is no silicon channel, gate metal or fixed charge, and the layer was put at the interface by hand. The potentials have no explicit long-range electrostatics. PET-MAD's energies favour large dipoles more than r²SCAN's do, so it probably exaggerates differences between layers. The slab's free faces can set its gap. The melt's height is fixed by an assumed volume for each oxide, which the added thickness mostly repeats.", "note": "This is one small glass. Its step scatters from glass to glass by 0.6 to 1.2 V, depending on the layer, so only the mean of many is a prediction. A state's shares are as the DFT code divides it among the atoms, and another division would give other shares.", "zero_of_the_shifts": "The blank only adds HfO₂ to HfO₂, which should shift nothing, yet its vacuum step lies 0.26 ± 0.05 V from that of the stack with no layer, for an unknown cause. So the zero of these shifts is unsure by about that much, and those from the blank were mostly more negative than the measured ones. This layer's mean shift is negative from the blank and positive from the stack with no layer, so the calculation doesn't show which way it moves a threshold.", "threshold_shift_of_all_cells_V": {"mean": -0.17, "standard_error": 0.061, "cells": 120, "mean_from_the_stack_with_no_layer": 0.108}, "r2SCAN": {"vacuum_step_hafnia_less_silica_eV": -1.618, "slab_gap_eV": 1.007, "highest_filled_state_shares": {"Si": 0.02, "O": 0.95, "Hf": 0.02, "Sn": 0.0, "Ce": 0.0}, "lowest_empty_state_shares": {"Si": 0.0, "O": 0.03, "Hf": 0.0, "Sn": 0.0, "Ce": 0.97}, "threshold_shift_V": 0.092, "largest_force_left_eV_per_angstrom": 0.083, "dopants": {"Ce": {"effective_coordination_number": 6.27, "oxygen_bond_angstrom": 2.344, "share_of_its_oxygens_on_Si": 0.08, "share_of_its_oxygens_on_Hf": 0.83}, "Sn": {"effective_coordination_number": 4.79, "oxygen_bond_angstrom": 2.009, "share_of_its_oxygens_on_Si": 0.57, "share_of_its_oxygens_on_Hf": 0.3}}, "Si_O_Si_bridges": 39, "oxygens_on_one_Si": 18, "O_O_bonds": 0}, "structure_from_the_learned_potentials": {"cell_angstrom": [10.5, 10.5, 30.0], "elements": "Si Si O O Si O Si O Si Si O O O O O O Si O O Si O O Si O O O O O Si O O O O Si O O Si Si O O Si O Si Si O O Si Si O O O O O O Si O O O O O O O Si O O Si O Si Si O O Si O O O Hf Hf O Hf Hf O Hf Hf O O O O O O Hf O O O O O O O O O Hf Hf O O O Hf Hf O O O Hf O O O O Hf O Hf O O Hf Hf O Hf Hf Hf Hf O O O O O Hf O Hf O O O O O Hf O O O Hf O Sn Sn Sn O Sn O Sn O O O O Ce O O O O O Sn Ce O O O O", "tags": "101011110001111000100001101100000001100111100011101010011100011000010001112212221112122122111221222121121112122221211122121121211122221121211122111111111111111111111111", "positions_angstrom": [[10.415, 4.986, 11.372], [3.743, 7.962, 6.52], [3.47, 4.379, 16.041], [6.683, 7.696, 8.414], [1.914, 4.301, 16.182], [1.145, 7.768, 9.864], [4.219, 0.692, 12.676], [2.687, 5.599, 9.537], [7.82, 4.75, 7.573], [2.595, 2.684, 7.849], [5.491, 1.182, 6.686], [0.258, 0.32, 13.63], [6.027, 5.272, 12.842], [5.033, 1.672, 13.644], [7.143, 8.644, 12.835], [7.615, 5.301, 9.091], [2.109, 6.927, 8.829], [10.08, 1.79, 8.685], [6.544, 7.028, 10.779], [6.416, 6.373, 9.299], [4.412, 10.348, 8.648], [3.906, 3.559, 8.168], [4.159, 0.345, 7.112], [6.537, 9.653, 10.377], [9.825, 1.289, 15.842], [9.396, 4.462, 7.409], [1.912, 0.312, 15.74], [4.661, 0.799, 11.117], [6.806, 7.455, 6.803], [1.114, 6.364, 7.697], [6.284, 1.548, 9.182], [2.072, 2.208, 9.285], [2.573, 7.153, 5.667], [4.028, 4.717, 9.289], [5.128, 5.672, 8.636], [0.289, 3.605, 10.58], [9.955, 7.621, 9.877], [6.64, 1.864, 7.617], [7.368, 5.939, 6.547], [3.884, 6.55, 12.001], [1.247, 0.201, 12.343], [9.394, 4.508, 12.561], [7.266, 8.45, 11.229], [9.496, 8.738, 6.875], [3.752, 9.564, 6.219], [1.523, 3.654, 7.176], [0.383, 0.228, 15.249], [0.586, 2.136, 9.941], [4.556, 4.311, 10.771], [0.493, 5.216, 5.48], [3.795, 4.134, 13.351], [6.892, 3.44, 7.34], [1.506, 9.118, 12.078], [9.544, 8.254, 8.436], [1.056, 6.641, 6.105], [9.83, 6.042, 10.269], [8.901, 8.373, 10.887], [0.545, 0.954, 11.062], [3.296, 7.754, 8.084], [2.926, 1.389, 6.958], [8.011, 1.134, 7.219], [2.618, 0.985, 12.681], [4.498, 5.048, 12.248], [10.473, 7.84, 5.922], [5.292, 7.533, 6.187], [9.605, 1.288, 7.191], [10.063, 10.273, 6.81], [5.484, 0.284, 9.845], [0.107, 3.94, 6.472], [7.954, 8.522, 6.332], [10.096, 2.412, 6.083], [6.426, 5.747, 14.333], [8.394, 2.15, 20.651], [10.41, 9.157, 15.7], [1.836, 4.025, 22.703], [8.555, 0.524, 24.085], [6.884, 2.135, 19.183], [4.554, 7.53, 22.51], [3.308, 0.526, 24.095], [5.969, 2.276, 22.985], [2.88, 7.022, 19.672], [1.996, 8.912, 19.349], [1.457, 5.726, 19.091], [9.806, 4.028, 22.499], [8.193, 7.239, 17.165], [9.805, 0.527, 22.503], [4.604, 2.28, 24.461], [2.845, 4.269, 19.325], [4.554, 0.53, 22.507], [0.722, 5.776, 22.985], [7.988, 0.544, 18.58], [5.028, 9.527, 16.199], [0.514, 2.391, 20.895], [9.803, 7.527, 22.5], [1.835, 7.528, 22.705], [8.442, 9.052, 20.0], [9.853, 2.279, 24.459], [7.413, 9.277, 24.509], [7.412, 5.772, 24.514], [4.304, 0.333, 20.344], [5.969, 9.276, 22.987], [5.81, 3.907, 18.8], [9.084, 4.236, 16.184], [2.162, 2.276, 24.52], [9.522, 7.485, 20.386], [9.416, 0.404, 20.176], [2.272, 8.707, 17.326], [2.163, 9.277, 24.52], [3.155, 9.266, 20.946], [3.307, 7.526, 24.097], [7.084, 0.526, 22.693], [4.554, 4.034, 22.509], [1.834, 0.526, 22.707], [5.806, 9.358, 20.876], [0.722, 2.276, 22.989], [5.762, 2.257, 20.872], [4.669, 3.201, 14.94], [5.353, 5.755, 20.886], [9.854, 9.272, 24.459], [8.558, 7.523, 24.086], [9.445, 3.934, 20.426], [7.411, 2.274, 24.508], [1.748, 2.39, 19.292], [4.715, 7.68, 20.34], [0.721, 9.276, 22.988], [3.525, 0.134, 16.93], [7.085, 4.026, 22.695], [6.217, 4.502, 15.389], [4.343, 9.153, 18.791], [0.383, 7.509, 18.899], [7.081, 7.524, 22.701], [3.307, 4.026, 24.096], [9.853, 5.774, 24.456], [8.557, 4.024, 24.084], [0.434, 5.717, 20.879], [8.343, 3.412, 18.448], [4.604, 5.777, 24.471], [1.487, 5.759, 16.978], [2.161, 5.777, 24.516], [4.533, 3.931, 20.393], [3.31, 2.167, 20.557], [4.241, 1.82, 16.324], [4.606, 9.279, 24.466], [5.967, 5.774, 22.992], [2.562, 0.477, 18.841], [9.759, 4.894, 14.436], [9.886, 2.688, 17.221], [1.417, 7.636, 15.961], [1.462, 3.004, 17.12], [8.744, 7.914, 15.34], [1.068, 4.195, 14.821], [5.795, 8.958, 14.371], [5.666, 7.051, 14.893], [7.449, 9.354, 15.514], [1.059, 5.811, 12.195], [8.032, 6.17, 14.398], [7.214, 5.491, 17.895], [4.409, 9.64, 13.181], [10.368, 6.792, 14.931], [6.076, 7.221, 18.776], [8.488, 5.748, 19.932], [0.245, 4.029, 18.924], [2.215, 7.361, 12.564], [6.554, 9.292, 18.04], [2.619, 7.569, 14.464], [5.42, 0.825, 18.622], [10.492, 1.286, 18.669], [0.421, 9.392, 20.699]]}, "structure_after_r2SCAN": {"cell_angstrom": [10.5, 10.5, 30.0], "elements": "Si Si O O Si O Si O Si Si O O O O O O Si O O Si O O Si O O O O O Si O O O O Si O O Si Si O O Si O Si Si O O Si Si O O O O O O Si O O O O O O O Si O O Si O Si Si O O Si O O O Hf Hf O Hf Hf O Hf Hf O O O O O O Hf O O O O O O O O O Hf Hf O O O Hf Hf O O O Hf O O O O Hf O Hf O O Hf Hf O Hf Hf Hf Hf O O O O O Hf O Hf O O O O O Hf O O O Hf O Sn Sn Sn O Sn O Sn O O O O Ce O O O O O Sn Ce O O O O", "tags": "101011110001111000100001101100000001100111100011101010011100011000010001112212221112122122111221222121121112122221211122121121211122221121211122111111111111111111111111", "positions_angstrom": [[10.284, 4.977, 11.251], [3.743, 7.962, 6.52], [3.114, 4.4, 15.858], [6.683, 7.696, 8.414], [1.551, 4.301, 15.943], [1.147, 7.745, 9.898], [4.076, 0.704, 12.568], [2.682, 5.595, 9.522], [7.82, 4.75, 7.573], [2.595, 2.684, 7.849], [5.491, 1.182, 6.686], [-0.0, 0.362, 13.452], [5.746, 5.117, 12.833], [4.885, 1.625, 13.602], [7.105, 8.609, 12.872], [7.615, 5.301, 9.091], [2.109, 6.927, 8.829], [10.08, 1.79, 8.685], [6.506, 7.021, 10.791], [6.416, 6.373, 9.299], [4.412, 10.348, 8.648], [3.906, 3.559, 8.168], [4.159, 0.345, 7.112], [6.475, 9.667, 10.448], [9.403, 1.304, 15.595], [9.396, 4.462, 7.409], [1.511, 0.359, 15.604], [4.575, 0.896, 11.044], [6.806, 7.455, 6.803], [1.114, 6.364, 7.697], [6.284, 1.548, 9.182], [2.072, 2.208, 9.285], [2.573, 7.153, 5.667], [4.028, 4.717, 9.289], [5.128, 5.672, 8.636], [0.264, 3.61, 10.53], [9.932, 7.624, 9.862], [6.64, 1.864, 7.617], [7.368, 5.939, 6.547], [3.71, 6.489, 11.931], [1.102, 0.21, 12.276], [9.128, 4.542, 12.319], [7.232, 8.44, 11.239], [9.496, 8.738, 6.875], [3.752, 9.564, 6.219], [1.523, 3.654, 7.176], [0.008, 0.257, 15.066], [0.579, 2.148, 9.91], [4.472, 4.221, 10.748], [0.493, 5.216, 5.48], [3.447, 4.034, 13.208], [6.892, 3.44, 7.34], [1.337, 9.13, 12.035], [9.544, 8.254, 8.436], [1.056, 6.641, 6.105], [9.801, 6.037, 10.117], [8.864, 8.345, 10.89], [0.473, 0.945, 10.974], [3.296, 7.754, 8.084], [2.926, 1.389, 6.958], [8.011, 1.134, 7.219], [2.478, 0.976, 12.644], [4.244, 4.96, 12.185], [10.473, 7.84, 5.922], [5.292, 7.533, 6.187], [9.605, 1.288, 7.191], [10.063, 10.273, 6.81], [5.459, 0.307, 9.846], [0.107, 3.94, 6.472], [7.954, 8.522, 6.332], [10.096, 2.412, 6.083], [6.123, 5.73, 14.262], [7.884, 2.185, 20.338], [10.023, 9.182, 15.471], [1.299, 4.046, 22.394], [8.019, 0.545, 23.776], [6.376, 2.164, 18.87], [4.018, 7.551, 22.201], [2.772, 0.547, 23.786], [5.433, 2.297, 22.676], [2.378, 7.045, 19.378], [1.485, 8.935, 19.076], [0.964, 5.749, 18.795], [9.27, 4.05, 22.19], [7.818, 7.201, 16.899], [9.269, 0.548, 22.194], [4.068, 2.301, 24.152], [2.336, 4.296, 19.066], [4.018, 0.551, 22.198], [0.186, 5.797, 22.676], [7.488, 0.56, 18.309], [4.632, 9.551, 15.967], [-0.002, 2.42, 20.591], [9.267, 7.549, 22.191], [1.298, 7.549, 22.396], [7.938, 9.056, 19.674], [9.316, 2.3, 24.15], [6.876, 9.298, 24.2], [6.876, 5.793, 24.205], [3.802, 0.357, 20.065], [5.433, 9.297, 22.678], [5.318, 3.934, 18.501], [8.732, 4.244, 15.887], [1.626, 2.298, 24.211], [9.018, 7.489, 20.076], [8.915, 0.432, 19.889], [1.844, 8.712, 17.081], [1.627, 9.298, 24.21], [2.658, 9.276, 20.654], [2.771, 7.548, 23.788], [6.548, 0.547, 22.384], [4.018, 4.055, 22.2], [1.298, 0.548, 22.398], [5.31, 9.374, 20.567], [0.185, 2.297, 22.679], [5.26, 2.279, 20.561], [4.351, 3.199, 14.815], [4.845, 5.773, 20.576], [9.317, 9.294, 24.15], [8.022, 7.544, 23.777], [8.943, 3.948, 20.132], [6.875, 2.295, 24.199], [1.268, 2.407, 19.012], [4.209, 7.693, 20.034], [0.184, 9.297, 22.679], [3.137, 0.128, 16.754], [6.548, 4.048, 22.386], [5.87, 4.553, 15.389], [3.865, 9.175, 18.501], [-0.115, 7.524, 18.598], [6.545, 7.545, 22.392], [2.771, 4.047, 23.787], [9.317, 5.795, 24.147], [8.021, 4.045, 23.775], [-0.09, 5.735, 20.57], [7.837, 3.417, 18.1], [4.068, 5.798, 24.162], [1.078, 5.766, 16.702], [1.625, 5.798, 24.207], [4.033, 3.955, 20.092], [2.814, 2.198, 20.276], [3.813, 1.844, 16.134], [4.07, 9.3, 24.156], [5.431, 5.795, 22.683], [2.068, 0.484, 18.602], [9.466, 4.929, 14.19], [9.46, 2.721, 16.947], [1.043, 7.645, 15.698], [1.058, 3.017, 16.878], [8.382, 7.947, 15.074], [0.747, 4.178, 14.563], [5.521, 8.973, 14.24], [5.359, 7.06, 14.74], [7.093, 9.369, 15.46], [0.85, 5.809, 12.163], [7.707, 6.146, 14.238], [6.753, 5.502, 17.599], [4.268, 9.604, 12.915], [10.025, 6.842, 14.636], [5.622, 7.243, 18.488], [7.977, 5.756, 19.635], [-0.268, 4.052, 18.608], [2.036, 7.354, 12.4], [6.15, 9.294, 17.817], [2.363, 7.571, 14.312], [4.916, 0.838, 18.338], [10.003, 1.293, 18.389], [-0.102, 9.409, 20.41]]}, "run_times": ["melt and quench of 2 cells with the learned potential PET-MAD, 64 runs (168 atoms): 2,030 to 7,468 s each on 4 vCPUs (AMD EPYC, Intel Xeon).", "r²SCAN relaxation, 128 runs (168 atoms): 374 to 7,427 s each on 16 vCPUs (AMD EPYC, Intel Xeon).", "HSE06 single point, 3 runs (168 atoms): 549 to 1,929 s each on 16 vCPUs (AMD EPYC, Intel Xeon)."]}